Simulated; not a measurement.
{"formula": "C12H8N4Nd2O14", "space_group": "C2/c", "property": "band gap", "method": {"name": "HSE06, without phonons or spin–orbit coupling", "program": "our DFT code", "known_error": "In our tests on crystals other than halides to which it gave 4 to 6 eV, HSE06 missed 14 measured band gaps by 0.4 eV on average, nearly always too narrow, and 28 edges of absorption by as much, either way."}, "notes": ["Real 4f levels can lie within the gap, and absorb light below it.", "Coordinates of k are in the reciprocal axes of the conventional cell.", "The remaining notes are on the crystal's structure and ground state.", "Nd is calculated as trivalent, with its 4f electrons held in the core, so their moment and levels are left out. Its PAW file is pslibrary's, regenerated with an added f projector that was set by agreement with VASP."], "values": {"band_gap_eV": 4.54, "gap_type": "direct", "valence_top_at": "zone-boundary point k = (1, 0, 0)", "conduction_bottom_at": "zone-boundary point k = (1, 0, 0)", "least_direct_gap_eV": 4.54}, "structure": {"cell": {"a": 21.201, "b": 6.784, "c": 13.192, "beta": 104.23}, "sites": [["Nd", "8f", 0.1496, 0.0675, 0.1174], ["C", "8f", 0.0032, 0.0721, 0.9556], ["C", "8f", 0.0895, 0.471, 0.2631], ["C", "8f", 0.1323, 0.3854, 0.4265], ["C", "8f", 0.1383, 0.2331, 0.3593], ["C", "8f", 0.1571, 0.422, 0.54], ["C", "8f", 0.1697, 0.0375, 0.3775], ["O", "8f", 0.0469, 0.1087, 0.6143], ["O", "8f", 0.0592, 0.1409, 0.9626], ["O", "8f", 0.159, 0.4019, 0.0694], ["O", "8f", 0.1714, 0.0584, 0.7953], ["O", "8f", 0.1753, 0.2798, 0.6018], ["O", "8f", 0.1928, 0.0277, 0.9674], ["O", "8f", 0.2355, 0.3921, 0.8039], ["N", "8f", 0.1009, 0.4673, 0.8627], ["N", "8f", 0.1117, 0.29, 0.2578], ["H", "8f", 0.0663, 0.4366, 0.6979], ["H", "8f", 0.0871, 0.3353, 0.889], ["H", "8f", 0.2137, 0.2728, 0.8216], ["H", "8f", 0.2183, 0.3963, 0.728]], "relaxed_in": "r²SCAN+rVV10", "starting_structure": "a measured one from the Crystallography Open Database"}, "ground_state": {"method": "r²SCAN+rVV10", "program": "our DFT code", "energy_above_hull_meV_per_atom": 116, "band_gap_eV": 3.67, "magnetic_order_without_4f_moments": "none"}, "run_times": {"this_property": ["Our DFT code, HSE06 single point with band energies (80 atoms, 9 k-points, bands at 6 k-points): 9.2 min on 32 vCPUs (AMD EPYC)."]}}